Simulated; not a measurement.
{"step": "Ta(NH2)F3* → Ta(NH)F3* + H*", "face": "ε-TaN(10-11)", "about": "Part of a network of reactions for the thermal atomic layer deposition of TaN on itself. The slab was cut from the crystal at rev-vdW-DF2's lattice (a = 5.210, c = 2.913 Å), and is 9.2 Å thick, with its lowest 58% of atoms held and N outermost. In rev-vdW-DF2 it had the lowest surface energy of 12 endings with the film's own formula, of 4 low-index faces that aren't polar, each in its smallest cell. In rev-vdW-DF2's tests of this slab with Cl, CO and an adatom, a finer k-mesh than the energies' moved an energy of adsorption by up to 0.02 eV (0.7%), a wider cell (where the site was the same) by 0.006 eV (0.3%), and more held layers by 0.03 eV (1.1%), where the percentages are of those energies' mean size. Vibrations are taken on a rigid slab, so by the reduced mass the stretch of a bond to one of its N, other than H's, can be a quarter or more too low. The film is taken to be this form of the crystal, though it may grow in another, or be amorphous.", "method": "Plane-wave PAW DFT in our DFT code. rev-vdW-DF2 made the structures and vibrations, from starts that learned potentials proposed, and r²SCAN+rVV10, optB88-vdW and RPBE are single points on those structures. optB88-vdW is close kin to rev-vdW-DF2, so their agreement shows little, and RPBE has no dispersion, so it binds large fragments too weakly. A star marks what is adsorbed. Each fragment is alone in its cell on a clean face, where a film that grows is crowded and rough. Energies are electronic, with no zero-point energy unless they say so. The slab is Ta48N48, with its lowest 56 atoms held, in a cell of 1.12 nm² by 25 Å, with a dipole correction. Its k-mesh is 2×2 shifted for structures and 3×3 shifted for energies, which are extrapolated from a Gaussian smearing of 0.2 eV. Each energy had a search for lower electronic states. rev-vdW-DF2's also tested for a magnet, and the other methods have spin only where it found one. Wavenumbers are with the slab held still, so by the reduced mass the stretch of a bond to one of its atoms is too low, by up to about half where that atom is much the lighter. Reactants and products are each at their lowest found, and apart, from runs that aren't among those timed here. Atoms count as bonded within 1.22 times the sum of their covalent radii plus 0.1 Å, and hollows of different stacking aren't told apart.", "search": "The learned potential PET-MAD began 18 scans and 40 guesses with the bonds half made, and refined the lowest, which it also tried at 24 other places. Another learned potential climbed from 32 copies of the lowest tops. DFT tried 4 of the lowest paths, and a lower one may exist. Moves between sites and conformers are taken to be faster than the step. One calculator jumped between all these structures, which is the likely cause of any warning on its trajectory's energy.", "known_errors": ["Against 15 barriers of small molecules on Ru, Rh, Ir and NiAl, derived from measurements (three are those of functionals that match molecular beams, one of them RPBE), the mean absolute error was 0.41 eV (46% of the mean size) in rev-vdW-DF2, 0.50 (55%) in r²SCAN+rVV10, 0.35 (39%) in optB88-vdW and 0.16 (18%) in RPBE. On average rev-vdW-DF2 put the 7 from the gas 0.56 eV (77%) too low, the 5 splittings on the surface 0.29 eV (31%) too low and the 3 recombinations 0.28 eV (22%) too high. In rev-vdW-DF2, 29 differences between them of over 0.2 eV (0.87 on average) were 58% off, and 86% had the right sign. So rev-vdW-DF2 missed our pass mark (0.2 eV and 25%, with differences under 50% off and 85% right in sign). RPBE met it. Trends between faces are barely tested. No measured case had a halogen, a precursor or a large ligand, or was on Mo or a silicide.", "In all 26 whole reactions that were checked against tabulated enthalpies (of metal halides, carbonyls and RuO₄), all four methods put the way from the gaseous precursor to the film too far uphill, by a mean 1.6 to 1.9 eV a molecule (47% to 57% of the mean size). Their spread doesn't show this error, and how it's shared among the steps is unknown.", "A random 162 steps were searched again on PET-MAD alone, about three times as hard and from another seed. In rev-vdW-DF2 its top was over 0.1 eV lower (about 14% of a typical barrier) in 24, and that much higher in 11. Only 10 of the lower ones were converged saddles that lead to the products, and those were at most 0.5 eV lower.", "As a test of the program alone, VASP made r²SCAN+rVV10 single points on the same structures for 1099 steps of smaller fragments without spin. Its barriers differed from our DFT code's by a mean 0.004 eV (0.6% of their mean size), and by at most 0.03."], "outcome": "The top is a saddle that was converged on DFT's forces, with a negative curvature along its mode. DFT relaxations from its two sides gave the structures before and after it. Those could stop at 0.05 eV/Å, so either may be a shelf and no true minimum.", "top_above_the_reactants_eV": {"rev-vdW-DF2": 1.07, "r²SCAN+rVV10": 1.16, "optB88-vdW": 1.17, "RPBE": 1.39, "range": "0.32 eV, 27% of their mean size (0.10 eV without RPBE)"}, "reaction_energy_eV": {"rev-vdW-DF2": -1.11, "r²SCAN+rVV10": -1.12, "optB88-vdW": -1.12, "RPBE": -1.14, "range": "0.03 eV, 3% of their mean size (0.01 eV without RPBE)", "signs": "agree"}, "rates": {"about": "By transition-state theory, at kT/h over the highest in free energy of the top and the two sides, with no tunnelling, diffusion or count of equivalent paths. Where two fragments meet, a constant is per site, and is to be multiplied by both coverages. The adsorbate's atoms vibrate harmonically on a rigid slab, with imaginary modes and those under 50 cm⁻¹ raised to that, which understates the entropy of what is loosely bound.", "°C": [200, 300, 400], "forward": {"rev-vdW-DF2_zero_point_change_to_the_top_eV": -0.2, "rev-vdW-DF2_prefactor_over_the_top_at_300_°C_per_s": "6.7e+12", "log10_rate_constant_per_s": {"rev-vdW-DF2": [3.5, 5.2, 6.4], "r²SCAN+rVV10": [2.6, 4.4, 5.7], "optB88-vdW": [2.5, 4.3, 5.6], "RPBE": [0.1, 2.4, 4.0], "range": [3.4, 2.8, 2.4], "range_without_RPBE": [1.0, 0.9, 0.8]}}, "backward": {"rev-vdW-DF2_zero_point_change_to_the_top_eV": -0.09, "rev-vdW-DF2_prefactor_over_the_top_at_300_°C_per_s": "8.2e+12", "log10_rate_constant_per_s": {"rev-vdW-DF2": [-9.5, -5.5, -2.7], "r²SCAN+rVV10": [-10.5, -6.3, -3.4], "optB88-vdW": [-10.6, -6.4, -3.5], "RPBE": [-13.2, -8.5, -5.3], "range": [3.7, 3.0, 2.6], "range_without_RPBE": [1.1, 0.9, 0.8]}}}, "in_rev-vdW-DF2": {"apart": {"Ta(NH2)F3*": "Ta to 1 N and 4 Ta; F to 1 Ta (×2); N to 1 Ta", "Ta(NH)F3*": "Ta to 1 N and 4 Ta; F to 1 Ta; N to 2 Ta", "H*": "H to 2 Ta"}, "along_the_path": {"before": {"eV_against_the_top_on_the_structures_mesh": -0.74, "parting_N5–H7_Å": 1.02, "bonded": "Ta to 2 N and 4 Ta; F to 1 Ta (×2); N to 2 Ta"}, "top": {"eV_against_the_top_on_the_structures_mesh": 0.0, "parting_N5–H7_Å": 1.35, "bonded": "Ta to 2 N and 4 Ta; F to 1 Ta (×2); N to 2 Ta; H to 1 Ta"}, "after": {"eV_against_the_top_on_the_structures_mesh": -1.31, "parting_N5–H7_Å": 2.53, "bonded": "Ta to 2 N and 4 Ta; F to 1 Ta (×2); N to 2 Ta; H to 2 Ta"}}, "at_the_top": {"bonds_to_the_slab_Å": {"Ta1–N(s)": [2.06, 2.14], "Ta1–Ta(s)": [2.85, 3.09, 3.23, 3.37], "F2–Ta(s)": [2.09], "F3–Ta(s)": [2.27], "N5–Ta(s)": [2.23, 2.26], "H7–Ta(s)": [2.05]}, "own_bonds_Å": {"Ta1–F2": 2.11, "Ta1–F3": 2.06, "Ta1–F4": 1.9, "Ta1–N5": 2.25, "N5–H6": 1.03, "N5–H7": 1.35}, "bader_charge_e": -0.74, "bader_charges_e": {"Ta1": 2.37, "F2": -0.72, "F3": -0.73, "F4": -0.66, "N5": -1.34, "H6": 0.4, "H7": -0.06}, "work_function_eV": {"clean": 4.28, "with_it": 4.61}, "d_band_centre_of_the_bonded_atoms_when_clean_eV": 0.92, "largest_move_of_a_slab_atom_Å": 0.13, "wavenumbers_cm-1": "1243i 78 108 114 146 159 167 224 278 343 356 388 415 435 475 616 659 742 953 1388 3335", "structure_Å": "Ta1 0.00 0.00 1.10; F2 2.06 0.08 1.54; F3 0.44 2.00 1.35; F4 -0.33 -0.63 2.86; N5 -1.98 1.00 0.71; H6 -2.40 0.99 1.65; H7 -2.86 0.06 0.29; Ta(s) -1.55 0.10 -1.29; Ta(s) 0.48 -2.52 -0.86; Ta(s) 0.49 2.75 -0.79; N(s) 0.53 0.68 -0.86; Ta(s) 2.66 0.04 -0.47; N(s) -1.02 -1.49 0.12; Ta(s) -2.73 2.76 -0.50"}}, "run_times": ["a search for a fragment's poses with the learned potential PET-MAD (103 atoms): 892 s on 16 vCPUs (AMD EPYC).", "a search for a step's saddles with the learned potential PET-MAD (103 atoms): 812 s on 16 vCPUs (Intel Xeon).", "rev-vdW-DF2 search for a saddle and its ends in our DFT code, with the learned potential PET-MAD choosing the steps, 2 runs (103 atoms): 1,435 to 3,043 s each on 16 vCPUs (Intel Xeon).", "rev-vdW-DF2 relaxation of a slab in our DFT code (96 atoms): 72 s on 16 vCPUs (AMD EPYC).", "rev-vdW-DF2 single point on a slab in our DFT code, with a search for lower electronic states, 3 runs (96 to 103 atoms): 51 to 1,028 s each on 16 vCPUs (Intel Xeon).", "r²SCAN+rVV10 single point on a slab in our DFT code, with a search for lower electronic states, 2 runs (96 to 103 atoms): 514 to 581 s each on 16 vCPUs (Intel Xeon).", "optB88-vdW single point on a slab in our DFT code, with a search for lower electronic states, 2 runs (96 to 103 atoms): 78 to 129 s each on 16 vCPUs (AMD EPYC).", "RPBE single point on a slab in our DFT code, with a search for lower electronic states, 2 runs (96 to 103 atoms): 153 to 182 s each on 16 vCPUs (Intel Xeon).", "searches for saddles and their ends with a learned potential, and not DFT (103 atoms): 15 s on one shared H100.", "rev-vdW-DF2 force constants of an adsorbate by finite differences in our DFT code, 2 runs (103 atoms): 532 to 1,281 s each on 16 vCPUs (AMD EPYC, Intel Xeon)."]}